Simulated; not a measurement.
{"formula": "Sr2Rh3As4", "space_group": "P4mm", "property": "plasma frequency and Fermi velocity", "method": {"name": "r²SCAN", "program": "The DFT code and BoltzTraP2 26.3.1", "known_error": "In our tests on 28 metals, its plasma frequencies missed the measured ones by 13% in the median and were mostly too high, most of all in the magnets Fe and FeSn, at 1.7 and 2.6 times the measured."}, "notes": ["BoltzTraP2 interpolated the bands from 720 irreducible k-points. The sums over the Fermi surface are at 300 K, without spin–orbit coupling. The plasma frequency is Drude's, unscreened. All electrons are taken to have one mean free path λ, which isn't calculated. Correlations that make electrons heavier are left out."], "values": {"plasma_frequency_eV": 3.16, "rms_fermi_velocity_1e5_m_per_s": 4.28, "resistivity_times_mean_free_path_1e-16_ohm_m2": 22.9, "lowest_plasma_frequency_eV": 0.86, "highest_plasma_frequency_eV": 3.82, "resistivity_times_mean_free_path_along_best_axis_1e-16_ohm_m2": 15.6, "resistivity_times_mean_free_path_along_worst_axis_1e-16_ohm_m2": 294}, "structure": {"cell": {"a": 4.211, "c": 10.326}, "sites": [["Sr", "1a", 0, 0, 0], ["Sr", "1b", 0.5, 0.5, 0.4757], ["Rh", "1a", 0, 0, 0.3521], ["Rh", "2c", 0.5, 0, 0.7301], ["As", "1a", 0, 0, 0.5933], ["As", "1b", 0.5, 0.5, 0.8543], ["As", "2c", 0.5, 0, 0.2301]], "relaxed_in": "r²SCAN", "starting_structure": "a calculated one, made by putting other elements into a structure from the Materials Project or the Crystallography Open Database and relaxing it with the learned potential PET-OMat"}, "ground_state": {"method": "r²SCAN", "program": "dft", "energy_above_hull_meV_per_atom": 55, "magnetic_order": "none"}, "notes_on_the_results": {"notes": ["The plasma frequency is 3.82 eV in the ab plane and 0.86 along c, with a root mean square of 3.16. On their own k-mesh, these sums have 0.42 states per eV and atom at the Fermi level.", "The resistivity times λ is 15.6 × 10⁻¹⁶ Ω m² in the ab plane and 294 along c, with a harmonic mean of 22.9."]}, "run_times": {"this_property": ["r²SCAN single point with band energies (9 atoms, 256 k-points, bands at 50 k-points): 25 s on 4 vCPUs (AMD EPYC).", "r²SCAN single point with band energies, 6 runs (9 atoms, 256 k-points): from 14 s (bands at 276 k-points) to 33 s (bands at 320 k-points) on 16 vCPUs (AMD EPYC), summing to 2.4 min.", "BoltzTraP2, band interpolation and Boltzmann transport, 4 runs (9 atoms, 6 bands): from 4 s (50 irreducible k-points) to 6 s (720 irreducible k-points) on 4 vCPUs (AMD EPYC), summing to 19 s.", "Together these used 41 vCPU-minutes."]}}